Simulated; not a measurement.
{"material": "amorphous SiO₂/largely crystalline HfO₂ with an oxide layer of 75% Ba and 25% V", "family": "dipole layers between amorphous silica and largely crystalline hafnia", "design": {"dopant": "V", "codopant": "Ba", "share": 75}, "added_cations_1e14_per_cm2": {"Ba": 5.44, "V": 1.81}, "method": "Learned potentials made this structure. NEP89 quenched the two films, and PET-MAD relaxed them, and then, with every mass set to 25 u, melted the middle of the stack at 5000 K, held it at 3200 K for 4.5 ps, cooled it to 1400 K in 9 ps and then to 100 K, and relaxed it. r²SCAN at 500 eV (PAW, Γ point, dipole correction) then relaxed it for up to 12 steps, towards 0.12 eV/Å. Atoms tagged 0 stayed where the potentials put them, and those tagged 2 moved as one body. The undoped stacks' and crystalline oxides' values were calculated beforehand in the DFT code, with the same PAW files. A threshold shift is the vacuum step of a blank, which is the same stack with a layer of HfO₂, less this stack's.", "check_against_measurements": "This method missed its check: for six elements, differences between mean shifts were 0.32 V off, where 0.25 was allowed and predicting no change gives 0.44. That supports a large change's direction, and not its size. The other quantities are unchecked. No measured shift was compared for Ba. No measured shift was compared for V.", "limits": "There is no silicon channel, gate metal or fixed charge, and the layer was put at the interface by hand. The potentials have no explicit long-range electrostatics. PET-MAD's energies favour large dipoles more than r²SCAN's do, so it probably exaggerates differences between layers. The slab's free faces can set its gap. The melt's height is fixed by an assumed volume for each oxide, which the added thickness mostly repeats.", "note": "This is one small glass. Its step scatters from glass to glass by 0.6 to 1.2 V, depending on the layer, so only the mean of many is a prediction. A state's shares are as the DFT code divides it among the atoms, and another division would give other shares.", "zero_of_the_shifts": "The blank only adds HfO₂ to HfO₂, which should shift nothing, yet its vacuum step lies 0.26 ± 0.05 V from that of the stack with no layer, for an unknown cause. So the zero of these shifts is unsure by about that much, and those from the blank were mostly more negative than the measured ones.", "threshold_shift_of_all_cells_V": {"mean": -1.229, "standard_error": 0.091, "cells": 128, "mean_from_the_stack_with_no_layer": -0.965}, "r2SCAN": {"vacuum_step_hafnia_less_silica_eV": 0.092, "slab_gap_eV": 2.497, "highest_filled_state_shares": {"O": 0.95, "Si": 0.0, "Hf": 0.04, "V": 0.0, "Ba": 0.0}, "lowest_empty_state_shares": {"O": 0.3, "Si": 0.01, "Hf": 0.02, "V": 0.67, "Ba": 0.01}, "threshold_shift_V": -1.509, "largest_force_left_eV_per_angstrom": 0.211, "dopants": {"Ba": {"effective_coordination_number": 5.74, "oxygen_bond_angstrom": 2.689, "share_of_its_oxygens_on_Si": 0.43, "share_of_its_oxygens_on_Hf": 0.57}, "V": {"effective_coordination_number": 3.8, "oxygen_bond_angstrom": 1.716, "share_of_its_oxygens_on_Si": 0.25, "share_of_its_oxygens_on_Hf": 0.5}}, "Si_O_Si_bridges": 45, "oxygens_on_one_Si": 7, "O_O_bonds": 0}, "structure_from_the_learned_potentials": {"cell_angstrom": [10.5, 10.5, 30.0], "elements": "O O O O O O Si O O O O O Si Si O O Si O O Si O O Si Si O O O Si O Si Si O O O O O Si O O O Si O O Si Si Si O Si Si Si Si Si O O Si Si O O O O O Si O O Si O O O O O O O Hf O Hf Hf O Hf Hf Hf O Hf O O O O O O O Hf Hf O Hf Hf O O O O Hf O O O Hf O O O O Hf O O O O O Hf O O O Hf Hf Hf O Hf O O O Hf Hf O O O O O O O O O O Hf Hf O O O Hf O O O O O O V O Ba V Ba Ba O O O Ba Ba O Ba O", "tags": "1101110100001111010000111111010101100110101000101111100111111001100000012111212122221221212121112122112121121112211121111222212211221222212111221111111111111111111", "positions_angstrom": [[0.694, 5.954, 12.186], [5.654, 10.278, 13.056], [5.738, 10.232, 6.416], [7.273, 9.895, 15.251], [4.862, 6.342, 11.356], [5.014, 2.52, 9.693], [6.43, 6.566, 7.644], [0.698, 2.101, 14.844], [1.25, 0.537, 7.529], [0.655, 1.933, 5.408], [3.642, 8.702, 6.854], [6.142, 5.999, 9.166], [7.505, 4.198, 12.542], [6.405, 9.18, 14.073], [10.053, 1.367, 9.232], [6.381, 0.51, 10.643], [0.728, 7.141, 8.045], [2.305, 1.994, 9.498], [9.621, 7.134, 5.498], [8.644, 1.46, 8.383], [10.139, 5.967, 7.802], [3.02, 0.403, 5.736], [3.841, 7.496, 10.752], [1.188, 1.98, 13.305], [0.306, 1.011, 12.342], [9.123, 4.156, 12.814], [9.423, 7.364, 11.391], [8.885, 9.995, 15.681], [0.461, 9.756, 5.303], [10.083, 10.097, 12.666], [0.999, 1.764, 8.566], [7.447, 8.208, 13.222], [2.16, 6.698, 7.393], [0.821, 7.367, 9.668], [7.317, 5.422, 11.492], [4.944, 6.432, 6.93], [1.363, 0.512, 5.912], [6.813, 2.916, 11.698], [8.767, 9.855, 11.724], [7.773, 0.113, 8.157], [3.812, 1.389, 9.556], [8.379, 9.39, 5.986], [1.179, 3.492, 12.66], [7.14, 9.61, 7.044], [4.124, 10.233, 6.793], [3.674, 7.267, 7.565], [7.662, 2.421, 9.254], [10.28, 2.947, 6.393], [0.633, 7.402, 11.336], [8.203, 8.32, 11.741], [5.187, 10.317, 11.498], [6.376, 6.417, 10.687], [9.613, 10.198, 14.207], [0.056, 8.493, 7.45], [9.87, 8.713, 5.997], [6.507, 2.115, 10.313], [4.586, 8.861, 11.219], [2.444, 7.45, 11.499], [6.622, 4.349, 13.851], [7.012, 7.916, 10.714], [2.687, 1.453, 13.572], [9.252, 5.818, 6.446], [8.962, 2.128, 6.931], [5.286, 8.342, 14.828], [0.145, 4.722, 13.042], [9.746, 4.379, 5.802], [3.961, 7.389, 9.16], [6.796, 8.162, 7.707], [7.65, 5.815, 6.852], [4.055, 0.388, 8.287], [0.745, 3.134, 7.709], [3.891, 0.732, 11.064], [5.198, 6.678, 23.167], [3.704, 4.419, 19.329], [6.901, 8.494, 20.416], [0.829, 8.593, 17.252], [5.197, 2.794, 24.64], [8.377, 5.506, 19.365], [3.447, 4.09, 24.27], [1.635, 0.558, 19.192], [1.698, 2.794, 24.642], [6.949, 9.341, 24.268], [10.448, 0.311, 22.882], [6.948, 2.84, 22.686], [8.745, 9.473, 20.666], [5.2, 8.046, 24.638], [5.197, 10.486, 24.692], [6.473, 4.496, 19.622], [3.446, 2.839, 22.685], [1.758, 5.589, 19.36], [3.448, 9.34, 24.268], [8.628, 4.103, 20.846], [6.945, 4.09, 24.27], [10.416, 3.142, 20.615], [6.909, 7.044, 19.015], [1.711, 4.144, 20.799], [3.448, 0.312, 22.878], [8.676, 1.565, 21.009], [8.696, 6.676, 23.168], [10.451, 8.09, 22.681], [3.838, 1.162, 15.91], [7.151, 9.676, 18.751], [10.448, 9.338, 24.269], [1.675, 1.645, 21.035], [3.449, 5.562, 22.881], [1.724, 9.487, 20.646], [5.019, 9.35, 20.212], [1.697, 6.676, 23.166], [10.417, 9.737, 18.752], [1.588, 1.613, 17.2], [8.343, 5.087, 17.466], [8.698, 8.045, 24.639], [8.697, 10.487, 24.697], [7.049, 2.792, 20.563], [0.29, 5.062, 14.654], [5.211, 2.051, 21.055], [10.449, 2.838, 22.688], [8.658, 0.42, 19.065], [10.446, 8.334, 20.497], [3.365, 2.835, 20.577], [10.414, 1.81, 19.11], [5.199, 1.427, 23.167], [3.449, 8.089, 22.683], [1.697, 5.236, 24.693], [5.197, 5.236, 24.694], [5.119, 5.936, 19.069], [1.698, 1.426, 23.169], [8.699, 2.795, 24.642], [7.315, 1.969, 18.752], [5.263, 5.563, 17.173], [8.694, 5.236, 24.696], [6.946, 5.562, 22.88], [1.64, 6.87, 21.023], [6.951, 8.091, 22.682], [1.697, 8.044, 24.637], [6.95, 0.314, 22.88], [1.699, 10.485, 24.695], [3.409, 8.293, 20.605], [10.447, 4.09, 24.272], [10.389, 4.697, 19.204], [5.133, 6.913, 21.048], [8.86, 6.931, 20.872], [8.7, 1.427, 23.171], [10.445, 5.562, 22.882], [9.51, 8.611, 16.261], [0.485, 7.239, 18.724], [3.403, 1.56, 19.055], [0.638, 8.869, 12.309], [1.593, 9.999, 15.612], [1.76, 5.594, 15.624], [3.354, 7.041, 19.003], [9.861, 3.155, 16.851], [2.132, 1.112, 15.71], [4.966, 9.714, 17.468], [4.147, 3.684, 12.915], [2.434, 9.52, 18.07], [3.087, 5.126, 14.749], [1.749, 7.3, 15.821], [5.15, 3.028, 17.362], [2.953, 8.799, 13.81], [1.755, 4.943, 17.174], [7.169, 6.354, 15.728], [8.955, 0.633, 16.812]]}, "structure_after_r2SCAN": {"cell_angstrom": [10.5, 10.5, 30.0], "elements": "O O O O O O Si O O O O O Si Si O O Si O O Si O O Si Si O O O Si O Si Si O O O O O Si O O O Si O O Si Si Si O Si Si Si Si Si O O Si Si O O O O O Si O O Si O O O O O O O Hf O Hf Hf O Hf Hf Hf O Hf O O O O O O O Hf Hf O Hf Hf O O O O Hf O O O Hf O O O O Hf O O O O O Hf O O O Hf Hf Hf O Hf O O O Hf Hf O O O O O O O O O O Hf Hf O O O Hf O O O O O O V O Ba V Ba Ba O O O Ba Ba O Ba O", "tags": "1101110100001111010000111111010101100110101000101111100111111001100000012111212122221221212121112122112121121112211121111222212211221222212111221111111111111111111", "positions_angstrom": [[0.714, 5.778, 12.046], [5.675, 10.294, 13.001], [5.738, 10.232, 6.416], [7.396, 10.016, 15.066], [4.897, 6.324, 11.364], [5.024, 2.505, 9.649], [6.43, 6.566, 7.644], [0.854, 1.915, 14.639], [1.25, 0.537, 7.529], [0.655, 1.933, 5.408], [3.642, 8.702, 6.854], [6.142, 5.999, 9.166], [7.565, 4.069, 12.545], [6.452, 9.226, 14.012], [10.052, 1.362, 9.219], [6.361, 0.466, 10.591], [0.728, 7.141, 8.045], [2.307, 2.0, 9.477], [9.621, 7.134, 5.498], [8.644, 1.46, 8.383], [10.139, 5.967, 7.802], [3.02, 0.403, 5.736], [3.86, 7.436, 10.745], [1.304, 1.79, 13.073], [0.377, 0.87, 12.123], [9.196, 3.939, 12.597], [9.439, 7.246, 11.42], [8.991, 9.97, 15.517], [0.461, 9.756, 5.303], [10.177, 9.978, 12.54], [0.999, 1.764, 8.566], [7.456, 8.199, 13.18], [2.16, 6.698, 7.393], [0.798, 7.361, 9.645], [7.289, 5.341, 11.562], [4.944, 6.432, 6.93], [1.363, 0.512, 5.912], [6.785, 2.835, 11.699], [8.835, 9.755, 11.633], [7.773, 0.113, 8.157], [3.812, 1.398, 9.541], [8.379, 9.39, 5.986], [1.27, 3.311, 12.466], [7.14, 9.61, 7.044], [4.124, 10.233, 6.793], [3.674, 7.267, 7.565], [7.663, 2.415, 9.254], [10.28, 2.947, 6.393], [0.656, 7.277, 11.306], [8.237, 8.24, 11.715], [5.162, 10.28, 11.46], [6.401, 6.349, 10.708], [9.775, 10.168, 14.088], [0.056, 8.493, 7.45], [9.87, 8.713, 5.997], [6.492, 2.075, 10.292], [4.566, 8.816, 11.24], [2.45, 7.3, 11.428], [6.838, 4.12, 13.959], [7.049, 7.843, 10.688], [2.767, 1.204, 13.322], [9.252, 5.818, 6.446], [8.962, 2.128, 6.931], [5.402, 8.406, 14.868], [0.207, 4.507, 12.856], [9.746, 4.379, 5.802], [3.961, 7.389, 9.16], [6.796, 8.162, 7.707], [7.65, 5.815, 6.852], [4.055, 0.388, 8.287], [0.745, 3.134, 7.709], [3.89, 0.697, 11.007], [5.176, 6.472, 22.894], [3.683, 4.25, 19.112], [6.908, 8.227, 20.143], [0.908, 8.45, 17.093], [5.175, 2.588, 24.367], [8.371, 5.254, 19.126], [3.425, 3.884, 23.997], [1.604, 0.36, 19.033], [1.676, 2.588, 24.369], [6.926, 9.135, 23.995], [10.426, 0.105, 22.609], [6.925, 2.634, 22.413], [8.73, 9.255, 20.44], [5.178, 7.84, 24.365], [5.175, 10.28, 24.419], [6.456, 4.238, 19.277], [3.423, 2.633, 22.412], [1.778, 5.383, 19.128], [3.425, 9.134, 23.995], [8.584, 3.879, 20.585], [6.923, 3.884, 23.997], [10.404, 2.961, 20.374], [6.951, 6.779, 18.723], [1.692, 3.944, 20.548], [3.425, 0.106, 22.605], [8.634, 1.354, 20.73], [8.673, 6.47, 22.895], [10.429, 7.884, 22.408], [3.93, 1.585, 15.621], [7.23, 9.375, 18.443], [10.426, 9.132, 23.996], [1.639, 1.475, 20.788], [3.426, 5.356, 22.608], [1.687, 9.287, 20.482], [5.048, 9.157, 19.983], [1.675, 6.47, 22.893], [10.43, 9.554, 18.55], [1.655, 1.3, 16.999], [8.256, 4.719, 17.204], [8.676, 7.839, 24.366], [8.675, 10.281, 24.424], [6.991, 2.567, 20.296], [0.34, 4.805, 14.478], [5.185, 1.824, 20.795], [10.426, 2.632, 22.415], [8.661, 0.205, 18.865], [10.442, 8.124, 20.271], [3.371, 2.646, 20.304], [10.4, 1.63, 18.875], [5.176, 1.221, 22.894], [3.426, 7.883, 22.41], [1.675, 5.03, 24.42], [5.175, 5.03, 24.422], [5.082, 5.715, 18.776], [1.675, 1.22, 22.896], [8.677, 2.589, 24.37], [7.19, 1.638, 18.515], [5.31, 5.49, 16.867], [8.672, 5.03, 24.423], [6.924, 5.356, 22.607], [1.626, 6.673, 20.755], [6.929, 7.884, 22.409], [1.675, 7.838, 24.364], [6.928, 0.108, 22.607], [1.676, 10.279, 24.422], [3.394, 8.114, 20.303], [10.424, 3.884, 23.999], [10.372, 4.516, 18.949], [5.15, 6.713, 20.732], [8.83, 6.708, 20.602], [8.677, 1.221, 22.898], [10.423, 5.356, 22.609], [9.563, 8.557, 16.074], [0.493, 7.057, 18.463], [3.383, 1.295, 18.88], [0.699, 8.721, 12.269], [2.061, 9.818, 15.462], [1.77, 5.406, 15.425], [3.33, 6.813, 18.742], [10.081, 3.01, 16.642], [2.302, 1.014, 15.489], [4.981, 10.21, 17.566], [4.297, 3.255, 13.236], [2.498, 9.266, 18.014], [3.107, 5.16, 14.482], [1.586, 7.089, 15.654], [6.149, 3.205, 16.631], [3.098, 8.204, 13.845], [1.808, 4.694, 16.944], [7.34, 6.676, 15.89], [9.073, 0.583, 16.659]]}, "run_times": ["melt and quench of 2 cells with the learned potential PET-MAD, 64 runs (163 atoms): 2,195 to 5,053 s each on 4 vCPUs (AMD EPYC, Intel Xeon).", "r²SCAN relaxation, 128 runs (163 atoms): 127 to 901 s each on 16 vCPUs (AMD EPYC, Intel Xeon).", "HSE06 single point, 4 runs (163 atoms): 440 to 866 s each on 16 vCPUs (AMD EPYC, Intel Xeon)."]}